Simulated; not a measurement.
{"formula": "Ag6SiF12", "space_group": "R-3", "property": "a calculation that gave no result", "of": {"calculation": "the phonons' Boltzmann equation", "settings": {"functional": "r2SCAN", "temperature": 300, "grain": 100}}, "method": {"name": "the phonons' Boltzmann equation, for the crystal as relaxed in r²SCAN", "program": "dft"}, "notes": ["The remaining notes are on the crystal's structure and ground state.", "Without a U, r²SCAN can turn an insulating oxide or halide with moments into a metal.", "r²SCAN can give a metal moments that are too large, or that the real one lacks, and can choose the wrong order."], "caution": "The crystal's structure or ground state is in some doubt; see the notes after the results.", "structure": {"cell": {"a": 9.944, "c": 9.574}, "sites": [["Ag", "18f", 0.044, 0.2471, 0.6547], ["Si", "3a", 0, 0, 0], ["F", "18f", 0.0241, 0.2343, 0.3992], ["F", "18f", 0.0597, 0.1605, 0.8986]], "relaxed_in": "r²SCAN", "starting_structure": "a calculated one from the Open Quantum Materials Database"}, "ground_state": {"method": "r²SCAN", "program": "dft", "energy_above_hull_meV_per_atom": 9, "magnetic_order": "ferromagnetic", "kind_of_order_is_decided_in_this_method": false}, "notes_on_the_results": {"notes": ["The conductivity isn't settled, since in 24 of the 37 pairs of displaced supercells the electrons settled with other magnetic moments than the crystal's at rest. The supercells have other k-points and another smearing than the ground state, which can change a metal's moments too.", "The remaining notes are on the crystal's structure and ground state.", "The magnetic order is undecided, since the lowest states are too close to rank with confidence.", "The ground state's Fermi level lies about 0.3 eV below a gap of about 1.7 eV, with 2 holes between them for every 19 atoms."]}, "run_times": {"this_calculation": ["Drawing of randomly displaced supercells: 3 s on 4 vCPUs (Intel Xeon).", "r²SCAN single point, 78 runs (spin-polarised): from 34 s (57 atoms, 18 k-points) to 4.5 min (95 atoms, 24 k-points) on 16 vCPUs, summing to 1.9 h.", "Together these used 31 vCPU-hours."]}}